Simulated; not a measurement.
{"what": "Modifying a surface, as before an etch: added HF, on amorphous HfO₂ with 6.7 OH per nm²", "coverage": "8 HF molecules in the cell, which is 6.7 per nm²", "series": "The coverage changes, through 1, 2, 4, 6 and 8 in the cell.", "method": "Plane-wave PAW DFT in our DFT code, with a smooth cutoff centred on 570 eV, a Γ-centred 2×2 mesh, a dipole correction, and Gaussian smearing of 0.02 eV, extrapolated to zero. Slabs and gases were relaxed in r²SCAN+rVV10. RPBE, rev-vdW-DF2 and HSE06 are single points on the r²SCAN+rVV10 structures and lattice, and of those only rev-vdW-DF2 has dispersion. The cell keeps the untreated lattice, so a modified layer can be strained. Energies have no zero-point, thermal or spin–orbit terms, and none is a barrier. Each slab's energy had a search for lower electronic states, spin-polarised ones included (a lighter one in HSE06). Each gas is the lowest of a few shapes, in each functional's own lowest spin, which needn't be the measured ground state.", "starting_surface": "Hf₂₈H₁₄O₆₃, over 119.5 Å². The slab was cut from a glass that the learned potential PET-MAD-S 1.6 quenched from the melt, and that r²SCAN+rVV10 relaxed to zero stress. Its lower part is held, and carries three split water molecules. That potential placed the water, and annealed the slab, and r²SCAN+rVV10 then chose among several forms. This is one patch of 1.2 nm² of one glass, whose sites differ from each other and from other patches'.", "search": "Basin hopping with short anneals, on the learned potentials PET-MAD-XS and PET-MAD-S (1.6), which have no spin, tried 10,767 structures, with the added atoms on the surface, in its bonds and beneath it. From the lowest, 200 more were tried on another learned potential. The lowest structures with other added elements were also tried here, first on a learned potential. The surface's own atoms could move, but none was added or lost. A structure didn't count if a molecule had come off (but for a hydride that hydrogen bonds hold), if two like added atoms had bonded, if one lay among the held atoms, or if it stood over 6 Å above the starting top. DFT calculated 20 of them and relaxed 15, with PET-MAD-S choosing the optimiser's steps. The lowest in this cell needn't be the real surface's form, nor one that it can reach.", "known_errors": "This surface's values haven't been checked against measurements. On elemental metals, r²SCAN+rVV10 overbound 14 measured adatoms by a mean 12% of their bonds (0.41 eV), and RPBE erred by 5%. Against nine measured enthalpies of reactions among main-group gases, the bare electronic energies were off by a mean 2% (0.16 eV) in r²SCAN+rVV10, 8% in RPBE, 5% in rev-vdW-DF2 and 2% in HSE06. Against four of tungsten's fluorides, which also lack spin–orbit coupling, r²SCAN+rVV10 overbound by a mean 7% (0.9 eV). Removal energies haven't been checked against measurements, and aren't etch rates. They can jump by several eV between coverages, with how well the hole heals. Of about 1,600 whose remaining atoms another calculation also reached, a fifth were over 10% lower with the rest in its lowest known form. RPBE's removal energies can be far below the others'. In one test each on Si, TiN and HfO₂, relaxing the slabs in RPBE at its own volume raised them by 1, 5 and 19% (up to 0.65 eV), which closed under a fifth of that difference. A second search, twice as hard and from another seed, ended over 0.05 eV a cell above or below the first in 3 of 78 plain overlayers, and in 33 of 76 rebuilt layers. Those 33 differed by a median 3% of the mean reaction energy (0.04 eV), and four by over 10%. On the same structures and one k-point, VASP differed from our DFT code by a mean 0.7% in both 173 reaction energies (0.01 eV) and 100 removal energies (0.03 eV). Lower structures can still have been missed. A rebuilt layer's shift of levels depends on the structure that its search ended in, which all the methods share. In 76 such layers a second search moved it by a mean 22% (0.24 eV) in r²SCAN+rVV10, and by up to 2 eV, with a change of sign. It moved 78 plain overlayers' shifts by a mean 4%, and seven of those by 0.05 to 0.5 eV.", "lowest_structure_in_r²SCAN+rVV10": "Back bonds broken in the cell: 8 (8 of them to the starting surface's bridging OH, NHₓ or F). Added atoms that lie beneath a neighbour, other than H on N, O or a halogen: 0. Still whole: 0 of the 8 HF. New bonds among the surface's own atoms: 3 Hf–O. Formed, and still on the surface: 6 H₂O (3 bonded to an atom of the surface).", "reaction_energies_eV (negative is downhill)": [{"reaction": "HF(g) → HF(surface, split or whole)", "mean_from_the_starting_surface": {"r²SCAN+rVV10": -1.45, "RPBE": -0.87, "rev-vdW-DF2": -1.28, "HSE06": -1.17}, "methods_on_its_sign": "they agree", "mean_from_6_to_8_in_the_cell": {"r²SCAN+rVV10": -1.35, "RPBE": -0.84, "rev-vdW-DF2": -1.21, "HSE06": -1.12}}], "taking_off_an_atom": {"about": "The energy to take one atom of the surface into the gas, alone or with ligands from within 5 Å. PET-MAD-S ranked up to 12 unlike atoms that have enough within that reach, mostly with only their own and the nearest others, and DFT relaxed what the easiest of those left behind. That had no further search, so each value is an upper bound on its reaction's energy in this cell. A lone atom was taken from a modified site. Bonds and moves are net changes, since a like atom can drop into the hole. Only these products were tried.", "from_this_surface": [{"leaves_as": "HfF₄(g)", "its_unpaired_electrons_in_r²SCAN+rVV10": 0, "energy_eV": {"r²SCAN+rVV10": 6.4, "RPBE": 3.04, "rev-vdW-DF2": 5.43, "HSE06": 4.98}, "methods_on_the_sign": "they agree", "bonds_cut": {"Hf–O": 5, "Hf–F": 4}, "net_bonds_gained_by_the_rest": {"Hf–O": 1}, "its_ligands": "It had 1 of its 4 ligands, and took 3 from other atoms.", "atoms_tried": 2, "largest_move_of_the_rest_Å": 1.06}, {"leaves_as": "H₂O(g)", "its_unpaired_electrons_in_r²SCAN+rVV10": 0, "energy_eV": {"r²SCAN+rVV10": 0.89, "RPBE": 0.44, "rev-vdW-DF2": 0.83, "HSE06": 0.68}, "methods_on_the_sign": "they agree", "its_ligands": "It had 2 of its 2 ligands already.", "atoms_tried": 10, "largest_move_of_the_rest_Å": 3.18}]}, "the_modified_layer": {"about": "All in r²SCAN+rVV10, as means over each group. For the surface's own atoms, two numbers are the values before and after the modification. Bonds are judged by distance. A back bond joins two of the starting surface's atoms, other than H and terminal groups, and counts as broken once it's 25% longer or another atom has gone into it. ICOHP (more negative for a stronger covalent bond, and not a bond energy) and the bond order ICOBI come from our DFT code's own, still provisional projection, and compare only between bonds of the same elements. Bader's charges are left out where their basins are in doubt. Löwdin's depend on the projection, and show only trends.", "added_atoms": [{"atoms": "5 F, bonded to 1 Hf", "height_over_those_Å": 1.78, "Bader_charge_e": -0.77, "Löwdin_charge_e": -0.51, "F–Hf": {"length_Å": 2.029, "range_Å": [1.97, 2.11], "ICOHP_eV": -5.26, "ICOBI": 0.57}}, {"atoms": "3 F, bonded to 2 Hf", "height_over_those_Å": 0.62, "Bader_charge_e": -0.77, "Löwdin_charge_e": -0.46, "F–Hf": {"length_Å": 2.135, "range_Å": [2.08, 2.24], "ICOHP_eV": -3.89, "ICOBI": 0.39}}, {"atoms": "8 H, bonded to 1 O", "height_over_those_Å": 0.35, "Bader_charge_e": 0.64, "Löwdin_charge_e": 0.41, "H–O": {"length_Å": 0.981, "ICOHP_eV": -9.17, "ICOBI": 0.73}}], "lowest_and_highest_added_atom_over_the_starting_top_Å": [-3.35, -0.04], "mean_distance_to_the_nearest_like_added_atom_Å": {"H": 2.43, "F": 2.86}, "the_surface's_atoms": [{"atoms": "4 Hf, bonded to 1 F of the added atoms", "rise_Å": 0.01, "Bader_charge_e": [2.71, 2.74], "change_of_Löwdin_charge_e": 0.02, "back_bonds_an_atom": {"before": 6.5, "kept": 5.8, "broken": 0.8}, "kept_back_bonds": {"to": "O", "length_Å": [2.135, 2.139], "ICOHP_eV": [-4.57, -4.49], "ICOBI": [0.565, 0.537]}}, {"atoms": "2 Hf, bonded to 2 F of the added atoms", "rise_Å": -0.26, "Bader_charge_e": [2.74, 2.8], "change_of_Löwdin_charge_e": 0.06, "back_bonds_an_atom": {"before": 6.0, "kept": 4.0, "broken": 2.0, "new": {"O": 0.5}}, "kept_back_bonds": {"to": "O", "length_Å": [2.135, 2.109], "ICOHP_eV": [-4.7, -4.73], "ICOBI": [0.572, 0.56]}}, {"atoms": "1 Hf, bonded to 3 F of the added atoms", "rise_Å": 0.0, "Bader_charge_e": [2.71, 2.79], "change_of_Löwdin_charge_e": 0.07, "back_bonds_an_atom": {"before": 5.0, "kept": 4.0, "broken": 1.0}, "kept_back_bonds": {"to": "O", "length_Å": [2.137, 2.128], "ICOHP_eV": [-4.54, -4.58], "ICOBI": [0.566, 0.557]}}, {"atoms": "4 O, bonded to 1 H of the added atoms", "rise_Å": 0.48, "Bader_charge_e": [-1.34, -1.29], "change_of_Löwdin_charge_e": 0.05, "back_bonds_an_atom": {"before": 2.5, "kept": 1.5, "broken": 1.0, "new": {"Hf": 0.2}}, "kept_back_bonds": {"to": "Hf", "length_Å": [2.162, 2.277], "ICOHP_eV": [-4.55, -3.15], "ICOBI": [0.584, 0.364]}}, {"atoms": "2 lifted O, bonded to 1 H of the added atoms", "rise_Å": 1.81, "Bader_charge_e": [-1.28, -1.22], "change_of_Löwdin_charge_e": 0.06, "back_bonds_an_atom": {"before": 1.0, "kept": 0.0, "broken": 1.0}}, {"atoms": "1 O, bonded to 2 H of the added atoms", "rise_Å": -0.01, "Bader_charge_e": [-1.3, -1.26], "change_of_Löwdin_charge_e": 0.04, "back_bonds_an_atom": {"before": 2.0, "kept": 0.0, "broken": 2.0, "new": {"Hf": 1.0}}}], "broken_back_bonds_in_the_cell": 8, "held_by_hydrogen_bonds_alone": {"H₂O": 3}}, "levels_eV": {"about": "The edges are the highest filled and lowest empty levels on the mesh, from the vacuum over the top face. The whole slab's are often states of its untreated back. They are a thin slab's, which may be surface states, and aren't the bulk's ionisation energy or electron affinity.", "edges": {"r²SCAN+rVV10": {"before": {"whole_slab": [-5.67, -1.39]}, "after": {"whole_slab": [-6.66, -2.21]}}, "HSE06": {"before": {"whole_slab": [-6.37, -1.06]}, "after": {"whole_slab": [-7.43, -1.84]}}}, "rise_of_the_vacuum_level_over_the_held_atoms'_potential": {"r²SCAN+rVV10": 0.86, "RPBE": 0.82, "rev-vdW-DF2": 0.8, "HSE06": 0.94}}, "other_structures": {"others_that_r²SCAN+rVV10_relaxed_to_within_0.01_to_0.2_eV_a_cell": 5, "some_with_other_sites_or_bonds (which needn't be the next lowest)": [{"r²SCAN+rVV10_energy_above_this_one_eV_a_cell": 0.16, "added_atoms": "8 H bonded to 1 O; 5 F bonded to 2 Hf; 3 F bonded to 1 Hf. Broken bonds of the surface's own: 9. New ones: 1."}, {"r²SCAN+rVV10_energy_above_this_one_eV_a_cell": 1.94, "added_atoms": "7 H bonded to 1 O; 6 F bonded to 1 Hf; 1 F bonded to 1 H; 1 F held by hydrogen bonds alone; 1 H bonded to 1 F. Broken bonds of the surface's own: 0."}]}, "structure": {"about": "Relaxed in r²SCAN+rVV10, in Cartesian Å, and without its 53 deepest atoms.", "cell": [[11.045, 0.0, 0.0], [-0.301, 10.819, 0.0], [0.0, 0.0, 32.0]], "added": ["H 3.48 2.42 14.96", "H 0.61 0.23 14.24", "F 3.92 1.00 14.09", "H 9.30 0.75 14.07", "H 9.66 9.50 13.66", "H 8.85 8.19 13.36", "F 2.54 7.01 13.24", "F 1.18 2.88 13.13", "F 7.23 7.58 13.12", "H 10.55 3.59 13.06", "F 8.43 1.43 12.91", "H 1.02 9.00 12.78", "F 6.84 4.97 12.66", "F 3.27 10.07 12.41", "H 1.35 0.83 12.17", "F 5.27 6.46 11.65"], "others": ["H 9.47 0.16 15.51", "O 2.95 3.22 15.18", "O 9.87 0.19 14.64", "H 2.15 3.09 14.63", "H 3.63 4.31 14.49", "H 2.19 0.20 14.05", "O 4.05 5.04 13.87", "H 3.48 5.85 13.85", "O 1.04 10.76 13.66", "H 6.58 2.87 13.51", "O 5.63 2.83 13.31", "O 9.68 8.66 13.16", "H 6.01 9.53 12.94", "H 9.14 3.08 12.63", "O 9.72 3.86 12.62", "O 6.09 10.44 12.62", "Hf 4.86 1.08 12.30", "Hf 4.93 4.40 12.06", "O 1.01 8.65 11.87", "O 0.84 5.09 11.82", "O 3.73 2.73 11.72", "O 9.41 6.73 11.55", "Hf 7.39 6.61 11.38", "Hf 1.99 6.72 11.37", "O 9.63 10.55 11.28", "Hf 7.92 0.19 11.28", "Hf 1.84 3.39 11.27", "O 1.54 1.07 11.22", "O 3.22 5.09 11.09", "O 6.46 1.76 11.06", "O 7.91 8.71 10.86", "Hf 10.07 8.55 10.83", "Hf 10.18 5.05 10.68", "O 8.19 4.72 10.59", "Hf 2.34 10.00 10.55", "O 4.29 0.39 10.45", "O 0.01 3.09 10.23", "O 3.03 8.07 10.22", "O 8.84 1.76 10.17", "O 5.57 4.11 9.99", "O 0.41 6.92 9.99", "Hf 10.73 1.04 9.93", "O 0.45 9.86 9.72", "Hf 7.38 3.07 9.68", "O 6.72 10.45 9.54", "O 6.75 6.84 9.43", "O 2.12 3.83 9.17", "O 9.39 8.09 8.79", "Hf 7.38 8.68 8.78", "Hf 4.01 3.99 8.73", "Hf 5.27 0.33 8.67", "O 10.37 5.03 8.66"]}, "run_times": ["r²SCAN+rVV10 relaxation of the starting surface in our DFT code, with other functionals' single points (105 atoms): 673 s on 16 vCPUs (AMD EPYC).", "r²SCAN+rVV10 relaxations of a gas in our DFT code, with other functionals' single points, 3 runs (2 to 5 atoms): 202 to 1,851 s each on 8 vCPUs (AMD EPYC).", "relaxations with the treatment undone, on the learned potential PET-MAD-S (1.6): 67 s on 16 vCPUs (Intel Xeon).", "HSE06 single points in our DFT code, from r²SCAN+rVV10's states, 2 runs (105 to 121 atoms): 58 to 131 s each on one H200.", "basin hopping on the learned potentials PET-MAD-XS and PET-MAD-S (1.6), 2 runs (121 atoms): 4,242 to 4,977 s each on 16 vCPUs (AMD EPYC).", "random changes to structures, with no calculation: 8 s on 4 vCPUs (AMD EPYC).", "relaxations with a learned potential, and not DFT, 2 runs (121 atoms): 3 to 58 s each on one shared H100.", "r²SCAN+rVV10 relaxations of a coverage's candidates in our DFT code, with other functionals' single points (121 atoms): 4,003 s on 16 vCPUs (AMD EPYC).", "r²SCAN+rVV10 relaxations of the surfaces that products leave behind, in our DFT code, with other functionals' single points (118 atoms): 2,001 s on 16 vCPUs (AMD EPYC)."]}